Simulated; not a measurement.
{"fragment": "Ru(CO)4", "formula": "RuC4O4", "covered_by": "CH3*, 6 in the cell, or 5.6 a nm²", "face": "RuAl(100)", "about": "Part of a network of reactions for the thermal atomic layer deposition of RuAl on itself. The slab was cut from the crystal at rev-vdW-DF2's lattice (a = 2.993 Å), and is 8.8 Å thick, with its lowest 57% of atoms held and Al outermost. In rev-vdW-DF2 it had the lowest surface energy of 8 endings of 5 low-index faces that aren't polar, each in its smallest cell, at chemical potentials midway between those of the film's equilibria with its two neighbouring solids. In rev-vdW-DF2's tests of this slab with Cl, CO and an adatom, a finer k-mesh than the energies' moved an energy of adsorption by up to 0.02 eV (0.9%), a wider cell (where the site was the same) by 0.02 eV (0.9%), and more held layers by 0.02 eV (1.2%), where the percentages are of those energies' mean size.", "method": "Plane-wave PAW DFT in our DFT code. rev-vdW-DF2 made the structures and vibrations, from starts that learned potentials proposed, and r²SCAN+rVV10, optB88-vdW and RPBE are single points on those structures. optB88-vdW is close kin to rev-vdW-DF2, so their agreement shows little. RPBE has no dispersion, so it binds large fragments too weakly, to the slab and to each other. A star marks what is adsorbed. Energies are electronic, with no zero-point energy unless they say so. PET-MAD ran with D3 dispersion. The slab is Al48Ru36, with its lowest 48 atoms held, in a cell of 1.07 nm² by 27.5 Å, with a dipole correction. Its k-mesh is 2×2 shifted for structures and 3×3 for energies, which are extrapolated from a Gaussian smearing of 0.2 eV. Each energy had a search for lower electronic states. rev-vdW-DF2's also tested for a magnet, and the other methods have spin only where it found one. In a bond or a structure the slab's atoms are marked (s) and the layer's (l), and z is from the slab's highest atom under the layer alone. Atoms count as bonded within 1.22 times the sum of their covalent radii plus 0.1 Å, and hollows of different stacking aren't told apart. Wavenumbers are with the slab held still, so by the reduced mass the stretch of a bond to one of its atoms is too low, by up to about half where that atom is much the lighter. The layer is held still too, so the stretch of a heavy atom's bond to one of its light atoms can be several times too low. The layer's copies are spectators, and whatever the equation names is added to them. Every structure has that same count, which stay whole on the slab but are arranged anew, and its energy is taken against the layer alone, as its own search arranged it, which needn't be the lowest way. What is added can squeeze the spectators into the rest of a small cell, which can cost more than on a wide face at this coverage. Only a metal atom that is added, bare or in a complex, may bond to spectators, and not if one of its ligands is their like. Any other bond to one counts as another species, and so as another step. Whether such a layer would form, or last at a process's temperature, isn't tested here.", "the_layer_alone_in_rev-vdW-DF2": {"copies_by_their_bonds": {"C to 1 Al": 6}}, "known_errors": ["Against 9 binding energies of H, O and small molecules on Ru, Rh and Ir, derived from measurements, the mean absolute error was 0.33 eV (29% of the mean size) in rev-vdW-DF2, 0.49 (43%) in r²SCAN+rVV10, 0.33 (29%) in optB88-vdW and 0.29 (25%) in RPBE. In rev-vdW-DF2, all of them were too strong. RPBE's error is mostly that of NH₃ and two alkanes, which it binds too weakly or not at all. In rev-vdW-DF2, 7 differences between them of over 0.2 eV (0.61 on average) were 25% off, and 100% had the right sign. So rev-vdW-DF2 missed our pass mark (0.2 eV and 25%, with differences under 50% off and 85% right in sign). Trends between faces are barely tested. No measured case had a halogen, a precursor or a large ligand, or was on Mo or a compound.", "In all 26 whole reactions that were checked against tabulated enthalpies (of metal halides, carbonyls and RuO₄), all four methods put the way from the gaseous precursor to the film too far uphill, by a mean 1.6 to 1.9 eV a molecule (47% to 57% of the mean size). Their spread doesn't show this error, and how it's shared among the steps is unknown.", "That check is of clean faces. Among spectators only two values were checked, water's binding among O on Ru and CO's barrier to burning among O on Rh (with 0.44 of a layer, against the measured 0.5), and the mean absolute error was 0.18 eV (20% of the mean size) in rev-vdW-DF2, 0.33 (37%) in r²SCAN+rVV10, 0.18 (21%) in optB88-vdW and 0.27 (30%) in RPBE. These are too few for a pass.", "A lower arrangement may exist. A fragment that is no step's reactant has seldom had such a start.", "Of 161 random states and tops on covered faces, a search twice as long from another seed found one lower by over 0.1 eV for 29 (18%), by 1.12 eV at most, and only a higher one for 25. It found one for 1 of the 2 that had none.", "In 14 random cases with no spin in the narrower cells, VASP's r²SCAN+rVV10 gave the saddles' heights over their two ends within 0.008 eV of this program's on average (1.0% of their mean size), and 0.04 eV at worst."], "search": "The learned potential PET-MAD relaxed 56 starts, and then 32 changes to the lowest. The starts brought the free molecule down onto the layer or into a hole in it, or took its poses from the clean face, so a lower form may lie behind a barrier. Some were set aside, as it broke up (2 starts). Another learned potential relaxed the lowest again. DFT relaxed 6 of the proposed structures.", "reaction": "Ru(CO)4(g) → Ru(CO)4*", "its_energy_eV": {"covered": {"rev-vdW-DF2": -1.77, "r²SCAN+rVV10": -2.13, "optB88-vdW": -1.72, "RPBE": 0.57, "range": "2.70 eV, 174% of their mean size (0.41 eV without RPBE)", "signs": "differ, but only by RPBE's"}, "clean": {"rev-vdW-DF2": -3.08, "r²SCAN+rVV10": -3.14, "optB88-vdW": -3.11, "RPBE": -1.97}}, "rise_from_the_clean_face_eV": {"rev-vdW-DF2": 1.3, "r²SCAN+rVV10": 1.01, "optB88-vdW": 1.39, "RPBE": 2.54, "range": "1.53 eV, 98% of their mean size (0.38 eV without RPBE)", "signs": "agree"}, "entrance": "PET-MAD pressed the molecule through the layer onto the slab and lifted it off in several ways, and DFT relaxed only the highest point of the lowest one or two, with the height of its centre held and springs that keep its bonds from stretching far, which can raise it. A point whose layer then moved by over 0.8 Å is passed over, so the easiest way in may be lower. It lay 4.5 Å from the slab, and at -0.26 eV against the free molecule in rev-vdW-DF2. So no clear barrier over the gas was seen, but the potential may hide one further in. The layer moved by up to 0.3 Å in that relaxation, so a point further in may lie higher.", "in_rev-vdW-DF2": {"bonded": "Ru to 4 Al and 1 Ru; C to 3 Al and 1 Ru; O to 1 Al", "bonded_on_the_clean_face": "Ru to 4 Al; C to 1 Al (×2)", "bonds_to_the_slab_Å": {"Ru1–Al(s)": [2.59, 2.6, 3.08, 3.13], "Ru1–Ru(s)": [3.13], "C4–Ru(s)": [2.03], "C4–Al(s)": [2.13, 2.37, 2.5], "O5–Al(s)": [1.89]}, "own_bonds_Å": {"Ru1–C2": 1.93, "C2–O3": 1.15, "Ru1–C4": 2.26, "C4–O5": 1.31, "Ru1–C6": 1.91, "C6–O7": 1.15, "Ru1–C8": 1.94, "C8–O9": 1.16}, "bader_charge_e": -2.06, "bader_charges_e": {"Ru1": -0.07, "C2": 0.94, "O3": -1.09, "C4": -0.11, "O5": -1.25, "C6": 0.91, "O7": -1.09, "C8": 0.81, "O9": -1.1}, "work_function_eV": {"the_layer_alone": 4.9, "with_it": 5.28}, "to_the_nearest_spectators_Å": ["O5–H(l) 2.30", "O7–H(l) 2.47", "O3–H(l) 2.63"], "structure_Å": "Ru1 0.00 0.00 1.49; C2 -0.49 -1.49 2.61; O3 -0.62 -2.34 3.37; C4 1.54 -1.38 0.59; O5 1.93 -2.40 1.31; C6 1.34 0.69 2.66; O7 2.02 1.03 3.53; C8 -1.26 1.19 2.37; O9 -1.85 1.81 3.14; Ru(s) -0.43 0.38 -1.58; Al(s) -0.84 2.43 -0.29; Al(s) -2.51 -0.03 -0.30; Al(s) -0.33 -1.81 -0.34; Al(s) 1.67 0.99 -0.21; Ru(s) 1.99 -1.25 -1.39; Al(s) 2.48 -3.41 -0.20; H(l) 1.08 -4.35 2.17; H(l) 2.50 3.23 2.49; H(l) -2.75 -3.20 2.08"}, "doubts": ["Some of these results are doubtful; see the notes after them."], "notes_on_the_results": {"doubts": ["On PET-MAD 12 of 112 starts of Ru(CO)4* on the clean face broke up, so it may split as it lands. Its state is only the lowest that stayed whole."]}, "run_times": ["a search for a fragment's layers with the learned potential PET-MAD (140 atoms): 3,608 s on 16 vCPUs (AMD EPYC).", "anneals by molecular dynamics, and relaxations with a learned potential, and not DFT (108 atoms): 121 s on one shared H100.", "relaxations with a learned potential, and not DFT, 2 runs (108 to 117 atoms): 1 to 2 s each on one shared H100.", "rev-vdW-DF2 relaxation of a slab in our DFT code, 11 runs (108 to 117 atoms): 53 to 1,059 s each on 16 vCPUs (AMD EPYC, Intel Xeon).", "rev-vdW-DF2 single point on a slab in our DFT code, with a search for lower electronic states, 7 runs (108 to 117 atoms): 37 to 1,160 s each on 16 vCPUs (AMD EPYC, Intel Xeon).", "a search for a fragment's poses with the learned potential PET-MAD (93 atoms): 1,359 s on 16 vCPUs (AMD EPYC).", "a search for a fragment's poses among spectators with the learned potential PET-MAD (117 atoms): 1,270 s on 16 vCPUs (AMD EPYC).", "r²SCAN+rVV10 single point on a slab in our DFT code, with a search for lower electronic states, 4 runs (108 to 117 atoms): 190 to 276 s each on 16 vCPUs (AMD EPYC, Intel Xeon).", "optB88-vdW single point on a slab in our DFT code, with a search for lower electronic states, 4 runs (108 to 117 atoms): 57 to 259 s each on 16 vCPUs (AMD EPYC, Intel Xeon).", "RPBE single point on a slab in our DFT code, with a search for lower electronic states, 4 runs (108 to 117 atoms): 32 to 167 s each on 16 vCPUs (AMD EPYC, Intel Xeon).", "rev-vdW-DF2 force constants of an adsorbate by finite differences in our DFT code, 2 runs (117 atoms): 416 to 1,128 s each on 16 vCPUs (AMD EPYC, Intel Xeon).", "rev-vdW-DF2 relaxation with a molecule's height held in our DFT code, with the learned potential PET-MAD choosing the steps, 2 runs (117 atoms): 410 to 436 s each on 16 vCPUs (AMD EPYC, Intel Xeon)."]}